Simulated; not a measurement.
{"formula": "Ba3P4O13", "space_group": "P-1", "property": "electric field gradients and quadrupole couplings", "method": {"name": "r²SCAN", "program": "dft", "known_error": "In our tests on 74 crystals, 83 quadrupole couplings of various elements lay typically 10% from the measured ones, and within 25% four times in five, though small ones can be far off."}, "notes": ["The gradients are for atoms at rest. Vzz is the tensor's principal value of largest size. A coupling is the size of eQVzz/h, for the isotope's tabulated quadrupole moment Q (Stone, IAEA, INDC(NDS)-0833, 2021). A site's number counts its element's sites in the structure's order.", "The remaining notes are on the crystal's structure and ground state.", "The gap in r²SCAN is typically 20 to 30% too narrow, by our tests."], "caution": "Some of these results are doubtful; see the notes after them.", "values": {"sites": {"Ba1": {"Vzz_1e21_V_per_m2": -5.55, "asymmetry": 0.94, "isotope": "137Ba", "quadrupole_coupling_size_MHz": 31.7, "highest_NQR_line_MHz": 18.0}, "Ba2": {"Vzz_1e21_V_per_m2": 8.24, "asymmetry": 0.56, "isotope": "137Ba", "quadrupole_coupling_size_MHz": 47.0, "highest_NQR_line_MHz": 24.7}, "Ba3": {"Vzz_1e21_V_per_m2": -10.8, "asymmetry": 0.96, "isotope": "137Ba", "quadrupole_coupling_size_MHz": 61.5, "highest_NQR_line_MHz": 35.2}, "Ba4": {"Vzz_1e21_V_per_m2": -9.32, "asymmetry": 0.99, "isotope": "137Ba", "quadrupole_coupling_size_MHz": 53.2, "highest_NQR_line_MHz": 30.6}, "P1": {"Vzz_1e21_V_per_m2": -6.57, "asymmetry": 0.76}, "P2": {"Vzz_1e21_V_per_m2": 7.18, "asymmetry": 0.26}, "P3": {"Vzz_1e21_V_per_m2": 6.44, "asymmetry": 0.23}, "P4": {"Vzz_1e21_V_per_m2": -6.83, "asymmetry": 0.84}, "O1": {"Vzz_1e21_V_per_m2": 8.16, "asymmetry": 0.23, "Vzz_axis": "towards a neighbouring P", "isotope": "17O", "quadrupole_coupling_size_MHz": 5.05, "highest_NQR_line_MHz": 1.5}, "O2": {"Vzz_1e21_V_per_m2": 7.58, "asymmetry": 0.09, "Vzz_axis": "towards a neighbouring P", "isotope": "17O", "quadrupole_coupling_size_MHz": 4.69, "highest_NQR_line_MHz": 1.41}, "O3": {"Vzz_1e21_V_per_m2": 12.6, "asymmetry": 0.56, "Vzz_axis": "along b", "isotope": "17O", "quadrupole_coupling_size_MHz": 7.79, "highest_NQR_line_MHz": 2.21}, "O4": {"Vzz_1e21_V_per_m2": 8.14, "asymmetry": 0.22, "Vzz_axis": "towards a neighbouring P", "isotope": "17O", "quadrupole_coupling_size_MHz": 5.04, "highest_NQR_line_MHz": 1.5}, "O5": {"Vzz_1e21_V_per_m2": 7.98, "asymmetry": 0.18, "Vzz_axis": "towards a neighbouring P", "isotope": "17O", "quadrupole_coupling_size_MHz": 4.94, "highest_NQR_line_MHz": 1.47}, "O6": {"Vzz_1e21_V_per_m2": 8.31, "asymmetry": 0.22, "Vzz_axis": "towards a neighbouring P", "isotope": "17O", "quadrupole_coupling_size_MHz": 5.14, "highest_NQR_line_MHz": 1.53}, "O7": {"Vzz_1e21_V_per_m2": 8.15, "asymmetry": 0.11, "Vzz_axis": "towards a neighbouring P", "isotope": "17O", "quadrupole_coupling_size_MHz": 5.05, "highest_NQR_line_MHz": 1.51}, "O8": {"Vzz_1e21_V_per_m2": 13.0, "asymmetry": 0.48, "Vzz_axis": "along b", "isotope": "17O", "quadrupole_coupling_size_MHz": 8.05, "highest_NQR_line_MHz": 2.32}, "O9": {"Vzz_1e21_V_per_m2": 14.7, "asymmetry": 0.19, "Vzz_axis": "at 17° to its shortest bond (to P)", "isotope": "17O", "quadrupole_coupling_size_MHz": 9.13, "highest_NQR_line_MHz": 2.72}, "O10": {"Vzz_1e21_V_per_m2": 7.99, "asymmetry": 0.17, "Vzz_axis": "towards a neighbouring P", "isotope": "17O", "quadrupole_coupling_size_MHz": 4.95, "highest_NQR_line_MHz": 1.48}, "O11": {"Vzz_1e21_V_per_m2": 8.2, "asymmetry": 0.17, "Vzz_axis": "towards a neighbouring P", "isotope": "17O", "quadrupole_coupling_size_MHz": 5.08, "highest_NQR_line_MHz": 1.51}, "O12": {"Vzz_1e21_V_per_m2": 8.01, "asymmetry": 0.24, "Vzz_axis": "towards a neighbouring P", "isotope": "17O", "quadrupole_coupling_size_MHz": 4.96, "highest_NQR_line_MHz": 1.47}, "O13": {"Vzz_1e21_V_per_m2": 7.79, "asymmetry": 0.2, "Vzz_axis": "towards a neighbouring P", "isotope": "17O", "quadrupole_coupling_size_MHz": 4.82, "highest_NQR_line_MHz": 1.44}}}, "structure": {"cell": {"a": 7.592, "b": 8.655, "c": 10.611, "alpha": 108.08, "beta": 104.58, "gamma": 102.47}, "sites": [["Ba", "1a", 0, 0, 0], ["Ba", "1f", 0.5, 0, 0.5], ["Ba", "2i", 0.1327, 0.221, 0.7287], ["Ba", "2i", 0.3492, 0.7695, 0.7707], ["P", "2i", 0.1626, 0.5413, 0.366], ["P", "2i", 0.1741, 0.2047, 0.3641], ["P", "2i", 0.3418, 0.8191, 0.1453], ["P", "2i", 0.3481, 0.4802, 0.1355], ["O", "2i", 0.0314, 0.8847, 0.7408], ["O", "2i", 0.0383, 0.5155, 0.7338], ["O", "2i", 0.1925, 0.4091, 0.439], ["O", "2i", 0.2021, 0.8363, 0.224], ["O", "2i", 0.2051, 0.1439, 0.4851], ["O", "2i", 0.2153, 0.3074, 0.0318], ["O", "2i", 0.2303, 0.715, 0.483], ["O", "2i", 0.3011, 0.6136, 0.0688], ["O", "2i", 0.3112, 0.5418, 0.283], ["O", "2i", 0.3114, 0.8841, 0.0267], ["O", "2i", 0.3245, 0.2027, 0.2947], ["O", "2i", 0.4421, 0.4983, 0.8221], ["O", "2i", 0.4489, 0.1035, 0.7558]], "relaxed_in": "r²SCAN", "starting_structure": "a measured one from the Crystallography Open Database"}, "ground_state": {"method": "r²SCAN", "program": "dft", "energy_above_hull_meV_per_atom": 1, "magnetic_order": "none"}, "notes_on_the_results": {"notes": ["By Löwdin's projections, O3's p orbital along the axis of Vzz holds 1.48 electrons, and the two across it 1.80 each on average; O8's p orbital along the axis of Vzz holds 1.48 electrons, and the two across it 1.80 each on average; O9's p orbital along the axis of Vzz holds 1.48 electrons, and the two across it 1.82 each on average. These counts move charge from anions to cations, so they compare only between sites with like neighbours, and to about 0.03 electron. In our tests such counts followed large changes of a gradient, but not always those of about 10%.", "Where the asymmetry is near 1, Vzz's sign and axis say little."]}, "run_times": {"this_property": ["r²SCAN single point with electric field gradients (40 atoms, 80 k-points): 27 s on 16 vCPUs (AMD EPYC).", "r²SCAN single point (40 atoms, 80 k-points): 38 s on 16 vCPUs (AMD EPYC).", "Together these used 17 vCPU-minutes."]}}